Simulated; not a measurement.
{"formula": "C13H8AuN3S2", "space_group": "C2", "property": "orbital make-up of the electronic states", "method": {"name": "r²SCAN+rVV10, with Löwdin's projections of the states", "program": "our DFT code", "known_error": "In our tests on 61 crystals, our DFT code and VASP agreed within 0.05 eV on a centre and 1 point on a share nine times in ten, but another choice of orbitals often changes a share by 10 to 60% of itself, and typically moves a centre by 0.1 eV, or by 0.3 for an early metal's d and 0.7 for a metal's p."}, "notes": ["Our DFT code projects the states on free atoms' orbitals, made orthogonal by Löwdin's method, and our own script averages over energy, so counts and shares are approximate.", "A shell's centre is the mean energy of the middle 80% of its filled states, over all its element's atoms, and its marks are the means around their 10% and 90% points. Its count includes its share of the bonds, so a formally empty shell has one too.", "Energies are from the valence-band top, and states are counted down to −12 eV. A shell may have gaps between its marks, so its centre is a mean and needn't be a level. Weight in a distant band can pull a mark far out, and the centre too.", "The shares of the highest filled and the lowest empty state are means over any states that are degenerate with them. Those within 0.3 eV can differ, since a flatter band nearby can outweigh that state.", "The rest of the states lies in shells that aren't named, such as most elements' outer s, or in no orbital, as between the atoms. Most metals' empty p shells aren't projected on, so their neighbours' counts and shares take in part of that weight.", "These states are calculated without spin–orbit coupling, which would split Au 5d.", "The remaining notes are on the crystal's structure and ground state.", "In a crystal of molecules, the gap in r²SCAN+rVV10 was typically 35 to 45% narrower than by G₀W₀ in our tests."], "caution": "Some of these results are doubtful; see the notes after them.", "values": {"filled_shells": {"Au 5d": {"electrons_per_atom": 9.1, "centre_eV": -4.39, "lower_mark_eV": -7.5, "upper_mark_eV": -2.4}, "C 2p": {"electrons_per_atom": 2.7, "centre_eV": -4.92, "lower_mark_eV": -9.6, "upper_mark_eV": -1.5}, "N 2p": {"electrons_per_atom": 3.7, "centre_eV": -4.19, "lower_mark_eV": -8.6, "upper_mark_eV": -0.8}, "H 1s": {"electrons_per_atom": 0.7, "centre_eV": -6.14, "lower_mark_eV": -10.3, "upper_mark_eV": -3.3}, "S 3p": {"electrons_per_atom": 4.2, "centre_eV": -2.36, "lower_mark_eV": -6.4, "upper_mark_eV": -0.1}}, "shares_within_0.3_eV_of_the_valence_band_top_percent": {"S 3p": 64, "N 2p": 23, "C 2p": 7, "Au 5d": 4, "the rest": 2}, "shares_within_0.3_eV_of_the_conduction_band_bottom_percent": {"Au 5d": 24, "C 2p": 23, "N 2p": 18, "S 3p": 15, "H 1s": 2, "the rest": 18}, "shares_of_the_highest_filled_state_percent": {"S 3p": 61, "N 2p": 23, "C 2p": 8, "Au 5d": 6, "the rest": 2}, "shares_of_the_lowest_empty_state_percent": {"Au 5d": 25, "C 2p": 22, "N 2p": 18, "S 3p": 14, "H 1s": 2, "the rest": 19}}, "structure": {"cell": {"a": 25.429, "b": 5.791, "c": 9.162, "beta": 108.36}, "sites": [["Au", "4c", 0.1277, -0.0055, 0.1692], ["C", "4c", 0.0486, 0.1774, 0.6937], ["C", "4c", 0.0625, 0.1666, 0.8521], ["C", "4c", 0.0607, 0.4454, 0.2178], ["C", "4c", 0.0695, 1.0107, 0.6178], ["C", "4c", 0.1031, 0.8366, 0.7011], ["C", "4c", 0.1164, 0.8342, 0.8606], ["C", "4c", 0.1532, 0.6716, 0.9644], ["C", "4c", 0.1697, 0.2357, 0.4935], ["C", "4c", 0.1678, 0.7184, 0.1232], ["C", "4c", 0.1747, 0.4767, 0.9136], ["C", "4c", 0.2044, 0.5742, 0.2278], ["C", "4c", 0.2106, 0.3313, 0.019], ["C", "4c", 0.2258, 0.3802, 0.1756], ["N", "4c", 0.0808, 0.2727, 0.1933], ["N", "4c", 0.0957, 1.0002, 0.9317], ["N", "4c", 0.1681, 0.4153, 0.5493], ["H", "4c", 0.0225, 0.3182, 0.6343], ["H", "4c", 0.0481, 0.2928, 0.9178], ["H", "4c", 0.0601, 1.0153, 0.494], ["H", "4c", 0.12, 0.7063, 0.6434], ["H", "4c", 0.1638, 0.44, 0.7916], ["H", "4c", 0.2163, 0.606, 0.3504], ["H", "4c", 0.2269, 0.1797, 0.9789], ["H", "4c", 0.2541, 0.2664, 0.2582], ["S", "4c", 0.0308, 0.6777, 0.2463], ["S", "4c", 0.1758, 0.971, 0.4301]], "relaxed_in": "r²SCAN+rVV10", "starting_structure": "a measured one from the Crystallography Open Database"}, "ground_state": {"method": "r²SCAN+rVV10", "program": "our DFT code", "energy_above_hull_meV_per_atom": 286, "magnetic_order": "none"}, "notes_on_the_results": {"notes": ["What a shell has below the lowest energy that is counted, as in the 2s bands of N, O and F, is left out, so its count can be short. That limit may run through a band here, so the marks and centres of H 1s may depend on it.", "The remaining notes are on the crystal's structure and ground state.", "Its volume ends 6% smaller than in the measured structure from which it began. The calculation leaves out thermal and zero-point expansion."]}, "run_times": {"this_property": ["Our DFT code, r²SCAN+rVV10 single point with density of states (54 atoms, 75 k-points, 700-point k-mesh for the density of states): 5.4 min on 16 vCPUs (AMD EPYC)."]}}